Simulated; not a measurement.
{"formula": "Eu2AgSi3", "space_group": "Fddd", "property": "Bader charges", "method": {"name": "r²SCAN, with Bader's analysis of the density", "program": "our DFT code", "known_error": "In our tests on over 100 crystals, our DFT code's and VASP's mean charges of an element differed by 0.01 e in the median, and by about 0.3 e at most, in perchlorates, where our DFT code's match a calculation with all the electrons."}, "notes": ["A Bader charge is not an oxidation state: in a salt it's usually smaller, and in an alloy it also counts how the atoms share the space.", "Our own script averages the atoms' charges, and gives any maximum of the density on a bond between two like atoms of a non-metal or metalloid to those atoms.", "Electrons between the atoms, as in an electride, count as an atom's unless the density has a maximum there.", "The remaining notes are on the crystal's structure and ground state.", "r²SCAN puts Eu's filled 4f levels too high, which narrows the gap of a compound of divalent Eu or closes it, and its volume can be 5% too small.", "r²SCAN can choose the wrong magnetic order in a metal."], "structure": {"origin_choice": 2, "cell": {"a": 8.37, "b": 14.508, "c": 17.586}, "sites": [["Eu", "16g", 0.125, 0.125, 0.0006], ["Eu", "16g", 0.125, 0.125, 0.5017], ["Ag", "16f", 0.125, 0.2919, 0.125], ["Si", "16f", 0.125, 0.4631, 0.125], ["Si", "32h", 0.1172, 0.2941, 0.8773]], "relaxed_in": "r²SCAN", "starting_structure": "a measured one from the Crystallography Open Database"}, "values": {"mean_charges_e": {"Eu": 1.34, "Ag": -0.71, "Si": -0.66}, "mean_basin_volumes_Å3": {"Eu": 20.3, "Ag": 23.8, "Si": 23.0}}, "ground_state": {"method": "r²SCAN", "program": "our DFT code", "energy_above_hull_meV_per_atom": 0, "magnetic_order": "ferromagnetic"}, "run_times": {"this_property": ["Our DFT code, r²SCAN single point with Bader charges (24 atoms, 192 k-points, spin-polarised): 2.6 min on 16 vCPUs (AMD EPYC)."]}}